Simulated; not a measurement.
{"formula": "Cs2AgPuBr6", "space_group": "C2/m", "property": "relaxed structure and formation energy", "method": {"name": "r²SCAN+U (U = 1 eV on Pu)", "program": "dft", "known_error": "On 18 oxides and halides of Np and Pu in our tests, each left out of the fit of its elements' energies, it missed measured formation enthalpies by 0.04 eV per atom on average, but, partly against estimated enthalpies, it put some halides 0.05 to 0.27 too low."}, "notes": ["A learned potential took the relaxation's first steps, and DFT finished it. No distortion of lower symmetry was looked for, except any that an order of spins or orbitals brings, so the crystal may be unstable against one.", "The values with spin–orbit coupling rest on a further run, with no atom moved and the spins started along c. All the others leave it out.", "The hull is built from a list of measured and predicted phases of these elements, in the same method. Most of those were relaxed by a learned potential and then loosely by DFT, which in a few left the potential's cell as it was.", "The energies of the metals with a U, and of O₂, F₂ and Cl₂, each have a shift that is fitted to measured formation enthalpies.", "The density takes Pu's mass number as 244.", "A label such as Br1 counts that element's sites, in the structure's order.", "The formation energy is relative to bcc Cs, fcc Ag, Pu's fitted energy and solid Br₂.", "The moments on plutonium are the spins alone, without the orbital moment, which opposes the spin and is usually as large or larger. The real moments on plutonium, and their order, may be quite different, or they may vanish. With five 5f electrons plutonium's real moment is about 1 μB at most, and with six it is zero, so a larger spin here doesn't mean a larger real moment.", "Plutonium has no stable isotope, so this crystal is radioactive.", "The formation energy isn't corrected for spin–orbit coupling.", "In our tests on NpO₂ and PuO₂, the gap in r²SCAN+U was 0.9 to 1.4 eV too narrow (against the measured gaps in McCleskey et al., J. Appl. Phys. 113, 013515, 2013).", "With spin–orbit coupling a gap in r²SCAN+U is usually too narrow, so it needn't be nearer the real one than the gap without.", "r²SCAN+U can choose the wrong magnetic order, or give one to a crystal that really has none."], "caution": "Some of these results are doubtful; see the notes after them.", "structure": {"cell": {"a": 13.665, "b": 7.923, "c": 6.817, "beta": 92.2}, "sites": [["Cs", "4i", 0.3347, 0, 0.238], ["Ag", "2a", 0, 0, 0], ["Pu", "2c", 0, 0, 0.5], ["Br", "4i", 0.1691, 0, 0.7678], ["Br", "8j", 0.0858, 0.255, 0.2618]], "relaxed_in": "r²SCAN+U (U = 1 eV on Pu)", "before_relaxation": {"source": "a calculated one from the Alexandria database", "space_group": "P-3m1", "cell": {"a": 7.989, "c": 6.906}, "sites": [["Cs", "2d", "1/3", "2/3", 0.2414], ["Ag", "1a", 0, 0, 0], ["Pu", "1b", 0, 0, 0.5], ["Br", "6i", 0.1679, 0.8321, 0.7458]]}}, "values": {"formation_energy_eV_per_atom": -1.758, "energy_above_hull_meV_per_atom": 0, "band_gap_eV": 1.97, "gap_is_direct": false, "least_direct_gap_eV": 1.99, "density_g_per_cm3": 4.94, "volume_Å3_per_atom": 36.87, "magnetic_order": "ferromagnetic", "kind_of_order_is_decided_in_this_method": false, "net_moment_μB_per_formula_unit": 5.0, "band_gap_with_spin_orbit_eV": 1.8, "dimensions_of_bonding": 3, "is_polar": false, "nearest_neighbours_Å": {"Ag–Br": 2.85, "Pu–Br": 2.87, "Cs–Br": 3.85}, "neighbours": {"Cs": "12 Br at 3.85 to 4.34 Å [CsBr₁₂ anticuboctahedron]", "Ag": "6 Br (2 at 2.85 and 4 at 2.91 Å) and 2 Pu at 3.41 Å [AgBr₆ octahedron]", "Pu": "6 Br (4 at 2.87 and 2 at 2.89 Å) and 2 Ag at 3.41 Å [PuBr₆ octahedron]", "Br1": "1 Ag at 2.85 Å, 1 Pu at 2.89 Å and 4 Cs (1 at 3.85, 2 at 3.96 and 1 at 4.34 Å)", "Br2": "1 Pu at 2.87 Å, 1 Ag at 2.91 Å and 4 Cs at 3.94 to 4.10 Å"}, "lowest_mixture_of_other_formulas": [{"formula": "Cs3PuBr6", "space_group": "P2_1/c", "share_of_atoms": 0.6, "formation_energy_eV_per_atom": -2.081, "structure_is_by_analogy": true}, {"formula": "AgBr", "space_group": "Fm-3m", "share_of_atoms": 0.2, "formation_energy_eV_per_atom": -0.456, "structure_is_from": "the Materials Project"}, {"formula": "CsPu2Br7", "space_group": "Pnma", "share_of_atoms": 0.2, "formation_energy_eV_per_atom": -2.049, "structure_is_by_analogy": true}], "energy_above_that_mixture_meV_per_atom": -9}, "notes_on_the_results": {"notes": ["The lowest orders that were compared lie within 1 meV per magnetic atom of each other, so in this method the crystal would order only below about 10 K, if at all, unless other pairs of spins couple more strongly.", "The crystal's relaxation began in space group P-3m1 with 10 atoms in the primitive cell, and didn't keep that symmetry.", "Through its 6 Br, Ag shares faces with 2 Pu. Through its 6 Br, Pu shares faces with 2 Ag. That count leaves out Cs.", "Another structure of this formula, one built by analogy with a form of Cs₂AgCeBr₆, in space group Fm-3m, lies 6 meV per atom above the crystal.", "The magnetic order is undecided, since the lowest states are too close to rank with confidence.", "Occupations of the f shells' natural orbitals, out of 1 for each spin, with U = 1 eV on Pu: Pu, majority 1.00 × 3, 0.99 × 2, 0.08 × 2 and minority 0.04 × 3, 0.02 × 2, 0.01, 0.00. These 5f orbitals are found without spin–orbit coupling, which would mix them, so the real states are combinations of them.", "The electrons with a U may settle in several states, and this is the lowest that a search found in this cell. The orbitals with a U have less symmetry than the starting structure, and the atoms were free to follow. An order of f orbitals can distort a crystal far more here than it really does.", "The band gap is indirect, from the zone-boundary point k = (0.5, 0.5, −0.5) to the zone-boundary point k = (1, 0, 0). Both edges of the gap belong to the majority spin. The least direct gap within one spin lies at the zone-boundary point k = (0.5, 0.5, −0.5). Here k is in the reciprocal axes of the conventional cell."]}, "run_times": {"relaxation_and_ground_state": ["The learned potential PET-OMat, first guess at the structure, which DFT may not use (10 atoms): 9 s on 4 vCPUs (Intel Xeon).", "r²SCAN+U single point, 12 runs (spin-polarised): from 19 s (10 atoms, 32 k-points, light settings) to 2.7 min (10 atoms, 30 k-points) on 4 vCPUs, summing to 13 min.", "r²SCAN+U single point, 3 runs (20 atoms, spin-polarised, light settings): from 16 s (18 k-points) to 31 s (24 k-points) on 16 vCPUs, summing to 77 s.", "r²SCAN+U search for the lowest filling of the orbitals, 3 runs (10 atoms, 9 k-points, spin-polarised, light settings): 33 to 84 s each on 4 vCPUs (Intel Xeon), summing to 3.1 min.", "r²SCAN+U relaxation, 4 runs (spin-polarised): from 34 s (10 atoms, 96 k-points, 2 steps) to 5.6 min (10 atoms, 36 k-points, 16 steps) on 16 vCPUs, summing to 8.1 min.", "r²SCAN+U single point with band energies, 2 runs (10 atoms, 96 k-points, spin-polarised): 24 s (bands at 58 k-points) and 62 s (bands at 65 k-points) on 16 vCPUs.", "r²SCAN+U single point with band energies (10 atoms, 18 k-points, bands at 14 k-points, spin-polarised): 1.9 min on 4 vCPUs (Intel Xeon).", "r²SCAN+U+SOC single point with band energies, 2 runs (10 atoms, 18 k-points): 2.1 min (bands at 14 k-points) and 6.3 min (with a search for the band edges over many further k-points) on 16 vCPUs (Intel Xeon).", "Together these used 6.4 vCPU-hours."]}}